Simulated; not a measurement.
{"formula": "La2Ag2Au3", "space_group": "Cmcm", "property": "optical response and colour of a metal", "method": {"name": "r²SCAN", "program": "dft", "known_error": "In our tests on 21 metals, its reflectance near 633 nm missed the measured one by 4 percentage points in the median, but by 19 to 28 in copper, TiN and AuAl₂, and in an earlier test by 38 in VN."}, "notes": ["The spectrum is that of independent particles, without local fields or spin–orbit coupling. The free electrons' damping isn't calculated, but taken as 0.1 eV. The transitions between bands are smeared by 0.1 eV, and their lifetimes, which would smooth peaks and dips, are left out.", "A reflectance is a flat surface's at normal incidence, and the colour is that of its mirror reflection in daylight. They and ε are means over polarisations. The film is free-standing and has that mean ε, and the sunlight is AM1.5G. The sphere is far smaller than the wavelength, and a value for a range is a mean over photon energy.", "r²SCAN puts the filled d bands of Ag and Au too high, so any transitions from them begin too low, in a true metal by some tenths of an eV. r²SCAN misplaces the f levels of La, so the transitions from or to them are unreliable.", "The lowest plasmon is taken as the first energy at which ε₁ rises through zero with an ε₂ under 2, or under 5 if that zero is sharp. The strongest peak of energy loss can lie far higher. Over 8 eV ε₁ often grazes zero, so the plasmon can be many eV wide, and another zero could have counted. Its energy hasn't been tested against measurement."], "values": {"unscreened_plasma_energy_of_free_electrons_eV": 3.23, "least_unscreened_plasma_energy_over_polarisations_eV": 2.95, "polarisation_of_plasmon_and_onset": "along a", "lowest_plasmon_eV": 9.6, "interband_onset_eV": null, "reflectance_percent": {"450 nm": 44, "550 nm": 55, "633 nm": 62, "650 nm": 62}, "permittivity_at_633_nm": {"ε1": -8.1, "ε2": 14}, "interband_ε2": {"0.5 eV": 73, "0.75 eV": 56, "1 eV": 38, "1.25 eV": 29, "1.5 eV": 22, "2 eV": 13, "3 eV": 8.3, "5 eV": 6.9}, "plasmonic_quality_−ε1/ε2_at_633_nm": 0.57, "colour_CIELAB": {"L*": 79, "a*": 2, "b*": 11, "C*": 11}, "sunlight_absorbed_by_an_opaque_piece_percent": 39, "daylight_through_a_10_nm_film_percent": 36, "width_of_hyperbolic_range_eV": 0.0, "absorption_of_a_small_sphere_in_water_um2_per_um3": {"400 to 700 nm": 26, "700 to 1350 nm": 5.4}, "mean_interband_ε2_from_800_to_2500_nm": 42}, "structure": {"cell": {"a": 4.175, "b": 19.851, "c": 8.043}, "sites": [["La", "4c", 0, 0.063, 0.25], ["La", "4c", 0, 0.845, 0.25], ["Ag", "8f", 0, 0.3088, 0.5491], ["Au", "4c", 0, 0.2276, 0.25], ["Au", "8f", 0, 0.4392, 0.0736]], "relaxed_in": "r²SCAN", "starting_structure": "a calculated one from the Alexandria database"}, "ground_state": {"method": "r²SCAN", "program": "dft", "energy_above_hull_meV_per_atom": 28, "magnetic_order": "none"}, "notes_on_the_results": {"notes": ["The free electrons' plasma energy is 3.23 eV (3.6 along a, 3.0 along b and 3.1 along c). The plasmon is given for light polarised along a, where the crystal conducts best. That polarisation's ε₁ first rises through zero at 3.34 eV, but with an ε₂ of 6.0 that is too damped to count as a plasmon. The lowest zero that is sharp, or has little loss, is the plasmon at 9.60 eV.", "Up to 8 eV, the mean ε₂ of the transitions between bands has a local peak of 7.7 at 4.7 eV. For light polarised along a, the ε₂ of the transitions between bands is already over 1 at 0.3 eV, the lowest energy that is looked at, so no onset is given. A clear window, in which it stays under 1 just above the plasmon, is looked for only where the plasmon lies under 5 eV.", "At 633 nm, depending on the polarisation, it reflects 62% along a, 65% along b and 58% along c, a contrast of 7 points.", "The absorption of a small sphere of it in water has no strong, clear peak between 0.5 and 5 eV, but rises to 63 μm² per μm³ by 5 eV. The sphere's plasmon needs ε₁ near −3.5 and a small ε₂.", "From 4.72 eV to 5.55 eV, ε₁ is negative for one polarisation and positive for another, and that is the widest of several such stretches. But to count as hyperbolic it has to be larger in size than ε₂ in both, and no such range is 0.05 eV wide. Within that stretch it comes nearest at 5.40 eV, where ε is −0.20 + 6.3i along a, 0.61 + 6.3i along b and −2.2 + 6.8i along c."]}, "run_times": {"this_property": ["r²SCAN single point with independent-particle optics (14 atoms, 240 k-points, 120-point k-mesh for the optics, 261 bands, k·p interpolation between the k-points): 63 s on 16 vCPUs (Intel Xeon)."]}}